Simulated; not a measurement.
{"formula": "SrLaPd", "space_group": "Cmcm", "property": "electric field gradients and quadrupole couplings", "method": {"name": "r²SCAN+rVV10", "program": "our DFT code", "known_error": "In our tests on 74 crystals, 83 quadrupole couplings of various elements lay typically 10% from the measured ones, and within 25% four times in five, though small ones can be far off."}, "notes": ["The gradients are for atoms at rest. Vzz is the tensor's principal value of largest size. A coupling is the size of eQVzz/h, for the isotope's tabulated quadrupole moment Q (Stone, IAEA, INDC(NDS)-0833, 2021).", "The gradient at Pd is what is left of large parts that cancel. In our repeats of gradients over 0.3 × 10²¹ V/m² that passed our other checks, our DFT code's and VASP's sizes differed by over a quarter at 3 of 36 sites of Pd and 12 of 55 of Pt."], "caution": "Some of these results are doubtful; see the notes after them.", "values": {"sites": {"Sr": {"Vzz_1e21_V_per_m2": 4.15, "asymmetry": 0.81, "isotope": "87Sr", "quadrupole_coupling_size_MHz": 30.6, "highest_NQR_line_MHz": 4.82}, "La": {"Vzz_1e21_V_per_m2": 8.37, "asymmetry": 0.06, "Vzz_axis": "along b", "isotope": "139La", "quadrupole_coupling_size_MHz": 41.7, "highest_NQR_line_MHz": 8.93}, "Pd": {"Vzz_1e21_V_per_m2": -8.77, "asymmetry": 0.72, "isotope": "105Pd", "quadrupole_coupling_size_MHz": 140, "highest_NQR_line_MHz": 38.8}}}, "structure": {"cell": {"a": 4.049, "b": 23.441, "c": 4.36}, "sites": [["Sr", "4c", 0, 0.1843, 0.25], ["La", "4c", 0, 0.4357, 0.25], ["Pd", "4c", 0, 0.0435, 0.25]], "relaxed_in": "r²SCAN+rVV10", "starting_structure": "a calculated one from the Alexandria database"}, "ground_state": {"method": "r²SCAN+rVV10", "program": "our DFT code", "energy_above_hull_meV_per_atom": 44, "magnetic_order": "none"}, "notes_on_the_results": {"notes": ["At Sr and Pd, a coarser mesh of k-points may change the gradient by up to a quarter, or by 0.04 × 10²¹ V/m² where it is small.", "Where the asymmetry is near 1, Vzz's sign and axis say little."]}, "run_times": {"this_property": ["Our DFT code, r²SCAN+rVV10 single point with electric field gradients, 2 runs (6 atoms): 16 s (1,296 k-points) and 19 s (1,920 k-points) on 16 vCPUs (AMD EPYC)."]}}